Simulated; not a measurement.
{"formula": "USiO4", "space_group": "I4_1/amd", "property": "infrared spectrum", "method": {"name": "r²SCAN+U (U = 1 eV on uranium), from the harmonic vibrations at Γ and the Born charges, with those charges from Berry phases, and with the electronic permittivity in HSE06", "program": "dft", "known_error": "In our tests of r²SCAN on 200 measured infrared and Raman lines of 41 crystals, half of the frequencies were within 1.6% and nine in ten within 7%, soft ones worst, but no intensity was compared with a measurement; none of those tests was on a magnet."}, "notes": ["In our tests HSE06's electronic permittivity was 5% below the measured one in MnO, and 7 to 25% below PBEsol+U's in four oxides.", "By symmetry, the optical modes are 2A1g + 4B1g + B2g + 5Eg, seen in Raman spectra alone; 3A2u + 4Eu, seen in infrared spectra alone; and A1u + A2g + B1u + 2B2u, seen in neither.", "Only a few kinds of bond are examined in naming a mode's motion, so it may also stretch others.", "The magnetic order has less symmetry than the atoms, and the modes are averaged over its domains, so any splitting that it causes is left out.", "The lines are at their harmonic, transverse frequencies. Stability away from Γ wasn't calculated. Intensities are areas, averaged over directions and for a mole of the formula as it's written. A relative one has the largest as 100, and is null where symmetry forbids the line. Brackets give the direction of the field that is absorbed. Only the main shares of the kinetic energy are given.", "The values leave out spin–orbit coupling.", "The remaining notes are on the crystal's structure and ground state.", "The ground state's moments on uranium are the spins alone, without the orbital moments that spin–orbit coupling brings. The real moments on uranium, and their order, may be quite different, or they may vanish.", "In our tests on UO₂, CeO₂ and CeF₃, the gap in r²SCAN+U was about 1 to 3 eV too narrow (against the measured gaps in Chen and Kaltsoyannis, J. Phys. Chem. C 126, 11426, 2022; Lukens et al., Chemical Science, 2023; and Itoh et al., Journal of Luminescence, 2009).", "With spin–orbit coupling a gap in r²SCAN+U is usually too narrow, so it needn't be nearer the real one than the gap without.", "r²SCAN+U can choose the wrong magnetic order, or give one to a crystal that really has none."], "values": {"infrared_active_lines": 7, "strongest_line_cm-1": 815, "its_intensity_km_per_mol": 2711, "total_intensity_km_per_mol": 6326, "highest_polar_longitudinal_frequency_cm-1": 1037, "lines": [{"frequency_cm-1": 116, "symmetry": "Eg", "relative_intensity": null, "raman_active": true, "kinetic_energy": "U 68%, O 24%"}, {"frequency_cm-1": 116, "symmetry": "B1g", "relative_intensity": null, "raman_active": true, "kinetic_energy": "U 97%"}, {"frequency_cm-1": 123, "symmetry": "B1u", "relative_intensity": null, "raman_active": false, "kinetic_energy": "O 100%", "motion": "turns SiO₄ groups"}, {"frequency_cm-1": 184, "symmetry": "Eg", "relative_intensity": null, "raman_active": true, "kinetic_energy": "O 75%, U 24%", "motion": "turns SiO₄ groups"}, {"frequency_cm-1": 212, "symmetry": "Eu (⊥ c)", "relative_intensity": 33, "raman_active": false, "kinetic_energy": "O 58%, U 27%", "motion": "shifts SiO₄ groups"}, {"frequency_cm-1": 220, "symmetry": "A2g", "relative_intensity": null, "raman_active": false, "kinetic_energy": "O 100%", "motion": "turns SiO₄ groups"}, {"frequency_cm-1": 258, "symmetry": "B2g", "relative_intensity": null, "raman_active": true, "kinetic_energy": "O 100%", "motion": "bends SiO₄ groups"}, {"frequency_cm-1": 264, "symmetry": "A2u (∥ c)", "relative_intensity": 27, "raman_active": false, "kinetic_energy": "O 67%, U 26%", "motion": "shifts SiO₄ groups"}, {"frequency_cm-1": 270, "symmetry": "Eg", "relative_intensity": null, "raman_active": true, "kinetic_energy": "O 68%, Si 27%", "motion": "shifts SiO₄ groups"}, {"frequency_cm-1": 286, "symmetry": "Eu (⊥ c)", "relative_intensity": 10, "raman_active": false, "kinetic_energy": "O 98%", "motion": "turns SiO₄ groups"}, {"frequency_cm-1": 306, "symmetry": "B1g", "relative_intensity": null, "raman_active": true, "kinetic_energy": "O 73%, Si 25%", "motion": "shifts SiO₄ groups"}, {"frequency_cm-1": 370, "symmetry": "A1u", "relative_intensity": null, "raman_active": false, "kinetic_energy": "O 100%", "motion": "bends SiO₄ groups"}, {"frequency_cm-1": 414, "symmetry": "A1g", "relative_intensity": null, "raman_active": true, "kinetic_energy": "O 100%", "motion": "bends SiO₄ groups"}, {"frequency_cm-1": 429, "symmetry": "Eu (⊥ c)", "relative_intensity": 7, "raman_active": false, "kinetic_energy": "O 66%, Si 33%", "motion": "bends SiO₄ groups"}, {"frequency_cm-1": 503, "symmetry": "Eg", "relative_intensity": null, "raman_active": true, "kinetic_energy": "O 73%, Si 25%", "motion": "bends SiO₄ groups"}, {"frequency_cm-1": 527, "symmetry": "B2u", "relative_intensity": null, "raman_active": false, "kinetic_energy": "O 100%", "motion": "bends SiO₄ groups"}, {"frequency_cm-1": 548, "symmetry": "A2u (∥ c)", "relative_intensity": 10, "raman_active": false, "kinetic_energy": "O 60%, Si 38%", "motion": "bends SiO₄ groups"}, {"frequency_cm-1": 580, "symmetry": "B1g", "relative_intensity": null, "raman_active": true, "kinetic_energy": "O 68%, Si 32%", "motion": "bends SiO₄ groups"}, {"frequency_cm-1": 815, "symmetry": "Eu (⊥ c)", "relative_intensity": 100, "raman_active": false, "kinetic_energy": "O 58%, Si 42%", "motion": "stretches Si–O antisymmetrically"}, {"frequency_cm-1": 851, "symmetry": "Eg", "relative_intensity": null, "raman_active": true, "kinetic_energy": "O 60%, Si 40%", "motion": "stretches Si–O antisymmetrically"}, {"frequency_cm-1": 894, "symmetry": "B2u", "relative_intensity": null, "raman_active": false, "kinetic_energy": "O 100%", "motion": "stretches Si–O symmetrically"}, {"frequency_cm-1": 899, "symmetry": "A2u (∥ c)", "relative_intensity": 47, "raman_active": false, "kinetic_energy": "O 53%, Si 46%", "motion": "stretches Si–O antisymmetrically"}, {"frequency_cm-1": 900, "symmetry": "A1g", "relative_intensity": null, "raman_active": true, "kinetic_energy": "O 100%", "motion": "stretches Si–O symmetrically"}, {"frequency_cm-1": 911, "symmetry": "B1g", "relative_intensity": null, "raman_active": true, "kinetic_energy": "O 58%, Si 42%", "motion": "stretches Si–O antisymmetrically"}]}, "structure": {"origin_choice": 2, "cell": {"a": 6.989, "c": 6.286}, "sites": [["U", "4a", 0, 0.75, 0.125], ["Si", "4b", 0, 0.25, 0.375], ["O", "16h", 0, 0.0698, 0.209]], "relaxed_in": "r²SCAN+U (U = 1 eV on uranium)", "starting_structure": "a measured one from the Crystallography Open Database"}, "ground_state": {"method": "r²SCAN+U", "program": "dft", "energy_above_hull_meV_per_atom": 0, "magnetic_order": "antiferromagnetic"}, "notes_on_the_results": {"notes": ["The Born charges, as means over directions and each element's atoms, are 5.37 for U, 3.79 for Si and −2.29 for O. A line's dipole needn't follow from the mean Born charges, since their principal values run from −3.41 to −1.15 for O."]}, "run_times": {"this_property": ["r²SCAN+U finite-difference Γ-point phonons with their ground state (12 atoms, 108 k-points, spin-polarised): 32 min on 16 vCPUs (AMD EPYC).", "r²SCAN+U single point with Berry-phase polarisation, 9 runs (12 atoms, 5×5×5 k-mesh, spin-polarised): 1.7 to 2.4 min each on 4 vCPUs (AMD EPYC), summing to 20 min.", "r²SCAN+U single point with Berry-phase polarisation, 14 runs (12 atoms, 5×5×5 k-mesh, spin-polarised): 74 s to 2.6 min each on 16 vCPUs (AMD EPYC), summing to 23 min.", "HSE06 single point (12 atoms, 3×3×3 k-mesh, spin-polarised): 2.6 min on 16 vCPUs (AMD EPYC).", "HSE06 DFPT permittivity and Born charges with their ground state (12 atoms, 3×3×3 k-mesh, spin-polarised): 15 min on 16 vCPUs (AMD EPYC).", "Together these used 21 vCPU-hours."]}}